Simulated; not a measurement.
{"film": "amorphous In–Ga–Zn oxide (In:Ga:Zn = 5:1:6)", "defect": "one H in an oxygen vacancy", "method": "Plane-wave PAW DFT in VASP 6.6.1, with the potentials In_d, Ga_d_GW, Zn, O and H, at 450 eV, in a periodic amorphous cell of about 72 metal atoms, made self-consistent at the one k-point (¼, ¼, ¼). Each run begins with a rough one in PBEsol, which in a charged cell gives a BRMIX warning, as it starts from neutral atoms. Every run is a single point at a structure that r²SCAN relaxed in our DFT code, in a cell that a learned potential had quenched. A defect's structure is a minimum from a search about one site. It needn't be the lowest there, nor its charge the stable one. The cell has one defect for about 100 O, and a uniform background cancels any charge. Its O are matched to the perfect film's by the least movement, which also names any vacant site, and a distance from the defect is from the nearest of that site and its H. r²SCAN and LAK are meta-GGAs, and HSE06 is a screened hybrid. A quadrupole coupling, as NMR sees it, is C_Q = eQV_zz/h, where V_zz is the largest principal value in size of the electric field gradient at the nucleus, with the atoms at rest and no spin. η is that tensor's asymmetry, from 0 to 1, and near 1 the sign of C_Q means little. Q is 2.85783 for ²H, −25.58 for ¹⁷O, 772 for ¹¹⁵In, 107 for ⁷¹Ga and 122 for ⁶⁷Zn, in mb (Pyykkö, Mol. Phys. 116, 1328, 2018), the last good to 8%. The cores are frozen, so their polarisation is left out. The atoms described are any H, any hydroxyl's O, the nearest metal to any H on metal and, where electrons are trapped, the nearby metal or pair of metals whose spheres gain most s electrons in r²SCAN. Beside an H, those must also match the metals that hold the electrons in our DFT code. If that leaves no O or no metal, the most changed one is added, which is that within 4 Å whose 1s level the defect moves most, up or down. In, Ga and Zn count as bonded to O within 2.65, 2.35 and 2.5 Å, and to H within 2.45, 2.2 and 2.25, and H to O within 1.3.", "film's_making": "The film is modelled by 7 cubic, periodic and stoichiometric cells of 162 atoms, with no surface and no hydrogen of their own. A learned potential cooled each from a melt, at 10 K/ps from 1,900 to 700 K, at no pressure. 1 more of this film's cells was dropped for beginning to crystallise. r²SCAN relaxed the cells to zero pressure, though a cube keeps a shear stress of about 1 GPa, and aged them: it put a vacancy (neutral, and +2) or a proton at each O, or a hydride beside each metal atom, relaxed, undid that and relaxed again, and kept any form that was over 0.04 eV lower with no O–O or metal–metal bond. A wider search can still find lower ones. A sputtered or ALD film isn't made so, and its structure may differ.", "known_errors": "Against PySCF's r²SCAN with all electrons in 11 small molecules, the gradients at In, Ga and Zn were on average 10 to 12% too small with the usual potentials, and 2 to 4% with semicore ones, which free the next s and p shells. With either they were about 4% too small at O, and 3% too large at H. In four cells of amorphous InGaZnO₄, semicore potentials raised In's by 10%, Ga's by 9% and Zn's by 4%. No value here is corrected for that. In five defects' cells with the usual potentials, a cutoff of 600 eV or four k-points moved an element's in r²SCAN by under 1% on average. No larger cell was tried, and no second code has repeated a film.", "lab_check": "Against seven measured couplings of Zn, Ga and O in crystalline oxides and hydroxides, r²SCAN's median miss was 20%, which misses our bar of 15%, LAK's 20% and HSE06's 18%. r²SCAN's were 20 to 26% too small at three Ga, 43% at the one Zn, and up to 17% too large at three O. With semicore potentials, which we tried afterwards, its median miss was 18%. We found none at In or H, or in a film.", "series": "Quadrupole couplings: single H atoms in oxygen vacancies in amorphous In–Ga–Zn oxide (In:Ga:Zn = 5:1:6)", "cell": {"name": "cell 3, site 97, from a later search", "atoms_with_no_defect": "In30 Ga6 Zn36 O90", "side_Å": 12.78, "film's_density_g/cm³": 6.14}, "charge": "−1", "hydrogen_is": "H on metal", "metals_about_the_vacant_site_in_the_perfect_film": "In4", "atoms_within_4_Å_of_the_defect_or_described_below,_by_their_numbers_in_this_cell,_xyz_in_Å": "the vacant site: 0.34 -0.86 -0.95; H 161: 0.00 0.00 0.00; In 15: 1.66 -0.66 -0.20; In 25: -1.79 -0.95 0.35; In 11: 0.27 -2.87 -1.65; In 17: -0.31 0.13 -2.83; O 152: -1.74 1.08 0.94; O 123: -1.89 -1.01 -1.77; Zn 70: -0.05 1.12 2.16; O 107: -0.79 -2.78 0.43; O 80: 0.64 1.74 -2.02; O 91: 2.24 0.74 1.44; O 103: 0.27 -0.81 2.64; O 97: 0.54 -1.64 -3.74; Zn 49: -1.70 2.46 -0.35; O 151: 3.16 0.44 -1.18; O 88: 2.51 -1.99 1.23; O 142: 3.75 -2.30 -1.47; In 1: 0.90 -2.90 2.19; Zn 55: 2.50 2.24 -1.79; O 159: 0.41 2.98 2.36; O 113: -2.94 -1.03 2.25; O 149: -0.28 3.85 -0.41; Zn 57: 1.24 3.66 0.77; In 27: 2.43 -0.59 3.06; O 94: -2.41 2.31 -2.18", "about_this_form": ["In r²SCAN this form's highest filled level lies over the conduction edge or within 0.3 eV of it, so in a larger cell the band may take its electrons.", "Its H is bonded as at charge +1, and metals nearby trap the two further electrons. Except in Ga-rich films with no In, such forms nearly always lie over their site's form at +1 in HSE06, even with the Fermi level at the conduction edge."], "nuclei": [{"nucleus": "²H of atom 161", "is": "an H on metal", "neighbours_(and_how_many_O_each_metal_has)": "In at 1.80 Å (3 O), In at 2.05 Å (4 O); nearest O at 2.25 and 2.74 Å", "C_Q_MHz": {"r²SCAN": 0.056, "LAK": 0.059, "HSE06": 0.057}, "η": {"r²SCAN": 0.13, "LAK": 0.13, "HSE06": 0.14}}, {"nucleus": "¹⁷O of atom 94", "is": "the most changed O within 4 Å", "neighbours_(and_how_many_O_each_metal_has)": "Zn at 1.97 Å (4 O), Zn at 1.97 Å (4 O), Zn at 2.03 Å (5 O), In at 2.26 Å (6 O)", "from_the_defect_Å": 3.99, "in_the_perfect_film": "Zn at 1.96 Å (4 O), Zn at 1.98 Å (4 O), Zn at 2.00 Å (4 O), In at 2.34 Å (6 O)", "moved_from_there_Å": 0.64, "in_the_perfect_film_in_r²SCAN": {"C_Q_MHz": -2.0, "η": 0.65}, "C_Q_MHz": {"r²SCAN": -1.83, "LAK": 1.76, "HSE06": -1.82}, "η": {"r²SCAN": 0.98, "LAK": 0.99, "HSE06": 0.97}}, {"nucleus": "¹¹⁵In of atom 15", "is": "a metal with a share of the trapped electrons", "neighbours": "O at 2.11, 2.12 and 2.23 Å; H at 1.80 Å; nearest metal In at 2.99 Å", "from_the_defect_Å": 1.53, "in_the_perfect_film": "O at 1.99, 2.06, 2.07 and 2.09 Å; nearest metal In at 3.11 Å", "moved_from_there_Å": 0.48, "s_electrons_gained_in_r²SCAN": 0.05, "in_the_perfect_film_in_r²SCAN": {"C_Q_MHz": 327, "η": 0.56}, "C_Q_MHz": {"r²SCAN": -149, "LAK": -142, "HSE06": -147}, "η": {"r²SCAN": 0.68, "LAK": 0.89, "HSE06": 0.82}}, {"nucleus": "¹¹⁵In of atom 11", "is": "a metal with a share of the trapped electrons", "neighbours": "O at 2.12, 2.24, 2.33 and 2.45 Å; nearest metal In at 2.99 Å", "from_the_defect_Å": 2.13, "in_the_perfect_film": "O at 2.08, 2.19, 2.19, 2.20, 2.24 and 2.45 Å; nearest metal In at 3.11 Å", "moved_from_there_Å": 0.3, "s_electrons_gained_in_r²SCAN": 0.19, "in_the_perfect_film_in_r²SCAN": {"C_Q_MHz": 229, "η": 0.7}, "C_Q_MHz": {"r²SCAN": -335, "LAK": -350, "HSE06": -360}, "η": {"r²SCAN": 0.08, "LAK": 0.07, "HSE06": 0.09}}], "other_atoms_within_4_Å": {"columns": "the atom (and its neighbours), its distance from the defect in Å, C_Q in MHz in the perfect film in r²SCAN, the same here in r²SCAN, LAK and HSE06, and η here in r²SCAN", "rows": ["In 25 (4 O and 1 H, was 6 O) 2.05 -315 300 293 318 0.71", "In 17 (4 O, was 6 O) 2.23 267 -254 -252 -269 0.89", "O 152 (InZn3) 2.25 -2.23 -2.13 -2.02 -2.24 0.54", "O 123 (In3, was In4) 2.38 -2.49 4.86 4.58 5.18 0.05", "Zn 70 (5 O, was 4 O) 2.43 -19.6 -23.7 -24.1 -24.4 0.66", "O 107 (In4) 2.61 2.24 2.58 2.29 2.63 0.76", "O 80 (InZn2) 2.74 -5.09 -6.17 -5.82 -6.42 0.64", "O 91 (In3Zn, was In3) 2.76 2.84 2.60 2.38 2.72 0.11", "O 103 (In3Zn, was In4Zn) 2.77 1.16 2.17 2.00 2.33 0.13", "O 97 (In2Zn2) 2.91 2.50 -2.88 -2.82 -3.12 0.56", "Zn 49 (4 O) 3.02 17.1 19.3 19.9 19.9 0.89", "O 151 (In2GaZn) 3.11 2.54 2.50 2.34 2.57 0.57", "O 88 (In4) 3.27 -1.69 2.28 2.06 2.34 0.37", "O 142 (In2Ga) 3.74 2.79 4.12 3.91 4.39 0.29", "In 1 (6 O) 3.74 249 258 257 270 0.69", "Zn 55 (4 O) 3.80 14.6 13.6 13.9 13.9 0.68", "O 159 (InZn2) 3.83 4.35 4.18 3.80 4.37 0.26", "O 113 (In2GaZn) 3.85 -3.10 -2.82 -2.61 -2.98 0.53", "O 149 (InZn3) 3.89 -1.94 -1.92 -1.84 -2.03 0.69", "Zn 57 (4 O) 3.94 26.0 24.5 24.8 24.8 0.51", "In 27 (6 O) 3.95 183 168 167 178 0.55"]}, "run_times": ["r²SCAN ground state, with core levels and field gradients, in VASP, 2 runs (162 atoms): 549 to 588 s each on 16 vCPUs (AMD EPYC).", "LAK ground state, with core levels and field gradients, in VASP (162 atoms): 676 s on 16 vCPUs (AMD EPYC).", "HSE06 ground state, with core levels and field gradients, in VASP (162 atoms): 3,603 s on 16 vCPUs (Intel Xeon)."]}